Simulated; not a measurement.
{"formula": "In2GaSn", "space_group": "Fm-3m", "property": "orbital make-up of the electronic states", "method": {"name": "r²SCAN, with Löwdin's projections of the states", "program": "our DFT code", "known_error": "In our tests on 61 crystals, our DFT code and VASP agreed within 0.05 eV on a centre and 1 point on a share nine times in ten, but another choice of orbitals often changes a share by 10 to 60% of itself, and typically moves a centre by 0.1 eV, or by 0.3 for an early metal's d and 0.7 for a metal's p."}, "notes": ["Our DFT code projects the states on free atoms' orbitals, made orthogonal by Löwdin's method, and our own script averages over energy, so counts and shares are approximate.", "A shell's centre is the mean energy of the middle 80% of its filled states, over all its element's atoms, and its marks are the means around their 10% and 90% points. Its count includes its share of the bonds, so a formally empty shell has one too.", "Energies are from the Fermi level, and states are counted down to −17 eV. A shell may have gaps between its marks, so its centre is a mean and needn't be a level. Weight in a distant band can pull a mark far out, and the centre too.", "Densities of states are of both spins, and are converged to about 5%, except beside narrow peaks and in dips. Those at the Fermi level are averaged over about 0.1 eV, so beside a steep edge they take in its tail.", "The rest of the states lies in shells that aren't named, such as most elements' outer s, or in no orbital, as between the atoms.", "These states are calculated without spin–orbit coupling, which would split In 5p and Sn 5p.", "The remaining notes are on the crystal's structure and ground state.", "r²SCAN puts grey tin, the reference for Sn, about 0.1 eV per atom too far below white tin, the metal (against the real difference in Mehl et al., arXiv:2010.07168). So a metal's formation energy can be about 0.1 eV too high for each Sn atom, as our fit to measured intermetallics also finds, with a wide scatter. That changes its energy above the hull only where elemental Sn is a competing phase."], "structure": {"cell": {"a": 7.368}, "sites": [["In", "8c", 0.25, 0.25, 0.25], ["Ga", "4a", 0, 0, 0], ["Sn", "4b", 0.5, 0.5, 0.5]], "relaxed_in": "r²SCAN", "starting_structure": "a calculated one from the Alexandria database"}, "values": {"filled_shells": {"In 5s": {"electrons_per_atom": 1.3, "centre_eV": -4.46, "lower_mark_eV": -8.7, "upper_mark_eV": -1.0}, "In 5p": {"electrons_per_atom": 1.6, "centre_eV": -4.11, "lower_mark_eV": -8.9, "upper_mark_eV": -0.6}, "Ga 4s": {"electrons_per_atom": 1.5, "centre_eV": -4.99, "lower_mark_eV": -8.4, "upper_mark_eV": -1.5}, "Ga 4p": {"electrons_per_atom": 1.6, "centre_eV": -3.53, "lower_mark_eV": -8.4, "upper_mark_eV": -0.4}, "Sn 5s": {"electrons_per_atom": 1.5, "centre_eV": -6.55, "lower_mark_eV": -9.6, "upper_mark_eV": -1.8}, "Sn 5p": {"electrons_per_atom": 2.3, "centre_eV": -3.19, "lower_mark_eV": -7.3, "upper_mark_eV": -0.7}}, "states_at_the_fermi_level_per_eV_per_atom": 0.43, "mean_states_per_eV_per_atom_in_ranges_from_the_fermi_level": {"−1.5 to 0 eV": 0.43, "−0.3 to 0 eV": 0.47, "0 to 0.3 eV": 0.45, "0 to 1.5 eV": 0.51}, "shares_at_the_fermi_level_percent": {"In 5p": 31, "Ga 4p": 25, "Sn 5p": 19, "In 5s": 14, "Sn 5s": 5, "Ga 4s": 4, "the rest": 3}, "states_at_the_fermi_level_per_eV_per_atom_of_its_element": {"In 5s": 0.12, "In 5p": 0.26, "Ga 4s": 0.067, "Ga 4p": 0.43, "Sn 5s": 0.081, "Sn 5p": 0.33}}, "ground_state": {"method": "r²SCAN", "program": "our DFT code", "energy_above_hull_meV_per_atom": 137, "magnetic_order": "none"}, "notes_on_the_results": {"notes": ["Within 1.5 eV of the Fermi level the density of states, per eV and atom and averaged over about 0.1 eV, is highest (0.57) at +1.35 eV. Within 1.5 eV of the Fermi level it is lowest (0.35) at −0.80 eV."]}, "run_times": {"this_property": ["Our DFT code, r²SCAN single point with density of states (4 atoms, 8×8×8 k-mesh, 16×16×16 k-mesh for the density of states): 27 s on 4 vCPUs (Intel Xeon)."]}}